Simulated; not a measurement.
{"formula": "BaPdPtGa2", "space_group": "P4/nmm", "property": "electric field gradients and quadrupole couplings", "method": {"name": "r²SCAN", "program": "our DFT code", "known_error": "These runs use's own PAW data, which differ from the ground state's."}, "notes": ["The gradients are for atoms at rest. Vzz is the tensor's principal value of largest size. A coupling is the size of eQVzz/h, for the isotope's tabulated quadrupole moment Q (Stone, IAEA, INDC(NDS)-0833, 2021). A site's number counts its element's sites in the structure's order.", "Spin–orbit coupling is left out, which can move the gradients at and beside Pt. In our tests it moved some heavy elements' by next to nothing, and Bi's in Bi₂Se₃ by over half.", "We haven't compared a gradient at Pt with measurement, so the known error doesn't cover it."], "caution": "Some of these results are doubtful; see the notes after them.", "values": {"sites": {"Ba": {"Vzz_1e21_V_per_m2": -0.21, "asymmetry": 0.0, "isotope": "137Ba", "quadrupole_coupling_size_MHz": 1.22, "highest_NQR_line_MHz": 0.608}, "Pd": {"Vzz_1e21_V_per_m2": 9.57, "asymmetry": 0.0, "isotope": "105Pd", "quadrupole_coupling_size_MHz": 153, "highest_NQR_line_MHz": 45.8}, "Pt": {"Vzz_1e21_V_per_m2": -11.8, "asymmetry": 0.0, "Vzz_axis": "along c (towards a neighbouring Ga)"}, "Ga1": {"Vzz_1e21_V_per_m2": 0.09, "asymmetry": 0.0, "isotope": "69Ga", "quadrupole_coupling_size_MHz": 0.391, "highest_NQR_line_MHz": 0.195}, "Ga2": {"Vzz_1e21_V_per_m2": -3.4, "asymmetry": 0.0, "isotope": "69Ga", "quadrupole_coupling_size_MHz": 14.1, "highest_NQR_line_MHz": 7.03}}}, "structure": {"origin_choice": 2, "cell": {"a": 4.533, "c": 10.254}, "sites": [["Ba", "2c", 0.25, 0.25, 0.2461], ["Pd", "2a", 0.75, 0.25, 0], ["Pt", "2c", 0.25, 0.25, 0.6242], ["Ga", "2b", 0.75, 0.25, 0.5], ["Ga", "2c", 0.25, 0.25, 0.8825]], "relaxed_in": "r²SCAN", "starting_structure": "a calculated one from the Open Quantum Materials Database"}, "ground_state": {"method": "r²SCAN", "program": "our DFT code", "energy_above_hull_meV_per_atom": 19, "magnetic_order": "none"}, "notes_on_the_results": {"notes": ["By Löwdin's projections in our DFT code, Pt's d orbitals hold 9.04 electrons, and dxy + dx²−y² − (dxz + dyz)/2 − dz² is −0.02, with z along the axis of Vzz. These counts move charge from anions to cations, so they compare only between sites with like neighbours, and to about 0.03 electron. A positive imbalance makes Vzz more positive, but uneven p orbitals, which aren't counted, often outweigh it.", "The gradient at Pd and Pt is what is left of large parts that cancel. In our repeats of gradients over 0.3 × 10²¹ V/m² that passed our other checks, our DFT code's and VASP's sizes differed by over a quarter at 3 of 36 sites of Pd.", "At Ba, Pd, Ga1 and Ga2, a coarser mesh of k-points may change the gradient by up to a quarter, or by 0.04 × 10²¹ V/m² where it is small."]}, "run_times": {"this_property": ["Our DFT code, r²SCAN single point with electric field gradients (10 atoms, 1,960 k-points): 83 s on 4 vCPUs (Intel Xeon).", "Our DFT code, r²SCAN single point with electric field gradients on a coarser k-mesh as a check (10 atoms, 968 k-points): 40 s on 4 vCPUs (Intel Xeon).", "Our DFT code, r²SCAN single point (10 atoms, 432 k-points): 38 s on 4 vCPUs (AMD EPYC).", "Together these used 11 vCPU-minutes."]}}